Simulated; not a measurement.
{"formula": "AsO2", "space_group": "P-1", "property": "band gap under pressure", "method": {"name": "r²SCAN+rVV10, from cells of slightly less and more volume with the shape and atoms relaxed, at 0 K", "program": "dft", "known_error": "In our tests of r²SCAN on nine mostly stiff crystals without moments, the gap's dE/d ln V was on average 1.0 eV from the measured one and its dE/dP 7 meV per GPa, though a soft crystal's error per GPa can be many times that."}, "notes": ["Its molecules, chains or layers are only weakly bound to one another, so the modulus, and any slope per GPa, is rough.", "The remaining notes are on the crystal's structure and ground state.", "The gap in r²SCAN+rVV10 is typically 20 to 30% too narrow, by our tests."], "caution": "Some of these results are doubtful; see the notes after them.", "values": {"gap_slope_with_pressure_meV_per_GPa": 19.7, "gap_slope_with_log_volume_eV": -0.54, "least_direct_gap_slope_with_log_volume_eV": -1.78, "hydrostatic_bulk_modulus_GPa": 27.6}, "structure": {"cell": {"a": 4.576, "b": 5.584, "c": 6.851, "alpha": 107.8, "beta": 105.63, "gamma": 94.79}, "sites": [["As", "2i", 0.0489, 0.1506, 0.2959], ["As", "2i", 0.4511, 0.507, 0.7943], ["O", "2i", 0.1939, 0.4294, 0.2391], ["O", "2i", 0.2454, 0.2274, 0.5808], ["O", "2i", 0.2846, 0.7229, 0.6703], ["O", "2i", 0.4291, 0.702, 0.0469]], "relaxed_in": "r²SCAN+rVV10", "starting_structure": "a calculated one from the Alexandria database"}, "ground_state": {"method": "r²SCAN+rVV10", "program": "dft", "energy_above_hull_meV_per_atom": 21, "band_gap_eV": 3.7, "magnetic_order": "none"}, "notes_on_the_results": {"notes": ["With 2% less and more volume (steps of 0.02 in ln V), and the shape and atoms relaxed, the pressure changes by +0.61 and −0.50 GPa, which is a bulk modulus of 27.6 GPa. Each 1% of volume changes a by 0.25%, b by 0.76% and c by 0.06%, and the angles too.", "The r²SCAN+rVV10 gap changes by +14 meV when squeezed and by −8 meV when stretched, so dE/d ln V is −0.54 eV and dE/dP is 19.7 meV per GPa. The two sides differ, so that slope is rough.", "The least direct gap changes by +38 meV when squeezed and by −33 meV when stretched, so its dE/d ln V is −1.78 eV and its dE/dP is 64.4 meV per GPa.", "A slope of under 1 eV in the volume is within the method's error, so even its sign is unsure.", "The remaining notes are on the crystal's structure and ground state.", "The crystal lies 21 meV per atom above another structure of this formula, a measured one (COD 9007637) in space group Pnma."]}, "run_times": {"this_property": ["r²SCAN+rVV10 relaxation in a fixed cell, 11 runs (12 atoms, 240 k-points): from 9 s (1 step) to 28 s (6 steps) on 16 vCPUs (AMD EPYC), summing to 3.4 min.", "r²SCAN+rVV10 single point with band energies, 3 runs (12 atoms, 60 k-points, bands at 121 k-points): 7 to 8 s each on 16 vCPUs (AMD EPYC), summing to 23 s.", "Together these used 60 vCPU-minutes."]}}